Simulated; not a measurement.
{"subject": "Diffusion of one Sb adatom on Si(100)-(2×1), with one OH and one H on each dimer, and every OH on the same side of the row", "series": ["Adatoms on Si(100)-(2×1), with one OH and one H on each dimer, and every OH on the same side of the row, in which the adatom changes"], "substrate": "The cell has H₂₄O₄Si₅₆ and one adatom, in 10.87 × 10.87 Å at 90°, and is 26.5 Å high. The slab was cut from the bulk crystal, with 7 atomic layers and an H-capped back. The lowest 2 layers and their H are held. The best arrangements from annealing with the learned potential PET-MAD-S were at most 0.01 eV lower in DFT. Its lattice constants are r²SCAN+rVV10's. The clean slab was relaxed in each semilocal method, also from one random shake, which found nothing lower by over 0.02 eV.", "method": {"r²SCAN+rVV10": "Plane-wave PAW in the DFT code, with a cutoff of 570 eV (the middle of a smooth one), 2 × 2 k-points shifted off Γ, Gaussian smearing of 0.01 eV extrapolated to zero, and a dipole correction. Spin is collinear, with a free moment. Each site and saddle is converged to 0.03 eV/Å on DFT's own forces, and each saddle's DFT curvature along its path is negative or nearly zero, unless a doubt says otherwise. Forces had an SCF tolerance of 1e-6 eV an atom, which is looser than the default. Each energy had the default, and the program's search for lower electronic states.", "rev-vdW-DF2": "Converged in the same way in the same cell, with a cutoff of 510 eV. Its points began at r²SCAN+rVV10's, and it had no search of its own for other sites or paths.", "PBEsol": "Converged in the same way in the same cell, with a cutoff of 510 eV. Its points began at r²SCAN+rVV10's, and it had no search of its own for other sites or paths.", "HSE06+D3(BJ)": "Single points on r²SCAN+rVV10's structures, at 510 eV, with the search for lower electronic states. D3 has its published weights, under which its coefficients can jump along a path, so the barriers are HSE06's without it. Only each route's highest saddle was repeated.", "search": "The learned potential PET-MAD-S v1.6.0, corrected to this case's 223 r²SCAN+rVV10 points, proposed the structures. From 25 unlike places it found 36 sites and traced 204 paths between sites. Exchange with the surface's atoms isn't covered. Every energy here is DFT's, but which sites a saddle joins, and the stability of each point in other directions, rest on that corrected potential. Two uncorrected potentials also relaxed starts on and between the surface's caps. DFT tried 2 proposals of theirs, which gave no site under the lowest until then. Routes that stop at a minimum beneath the surface weren't sought.", "left_out": "The energies have no zero-point or thermal part, and no spin–orbit coupling. The cell is neutral, and the surface has no defects but those named."}, "known_errors": ["Against 87 measured barriers on flat faces, mostly of metals, r²SCAN+rVV10's median error is 26% (0.08 eV), more often too high than too low, which misses our mark of 20%. Between cases that share an adatom or a substrate and differ by over 0.1 eV, it has the right order in 169 of 186 pairs, with a mean error of 47% of the mean difference. The measurements have errors too, and those of different laboratories sometimes differ severalfold. Only 9 of them aren't on metals (Ge(001), Si(001), TiO2(110), graphene), and there the median error is 31% (0.09 eV), or 26% in PBEsol.", "Against 26 measured adsorption energies of metal atoms, nearly all on metals, r²SCAN+rVV10's median error is 26% (0.53 eV; always guessing the measured median gives 15%), and it binds too strongly in 21. That misses our mark of 10%.", "A harder search from other starts, begun on another potential, was made for 19 random cases of this sort (4 slower ones, on the less symmetric faces above all, had not ended, and may do worse). It changed 1 of 18 barriers by over 0.03 eV (+0.12 eV), and 3 more had a value in only one of the searches. Rearranged structures are only met by chance, and it met one over 0.1 eV below the usual search's lowest in 4 of those cases. In one its lowest site was 0.1 eV (3%) lower.", "Thicker or wider slabs of this sort weren't tried with an adatom."], "meanings": "An adsorption energy is from the clean slab and the free atom, and is negative where the atom binds. A barrier for hopping is the highest saddle on the lowest route that was found from the adatom's lowest site to a copy of it, less that site's energy. A structure counts as rearranged, and not as a site, if an atom of the slab has left its place, or if the adatom lies over 2 Å below where it would touch the slab from above (by covalent radii). The capping O isn't counted in that height, so a site may lie between the caps or under them. At a site no such O has come off the slab. Hydrogen isn't counted in that height, and at a site the hydrogens may have turned, and one may have left its atom, by up to 4.2 Å.", "doubts": ["Some of these results are doubtful; see the notes after them."], "energies_eV": {"adsorption energy": {"r²SCAN+rVV10": -2.138, "rev-vdW-DF2": -2.178, "PBEsol": -2.174, "HSE06+D3(BJ)": -2.273}, "adsorption energy in a structure with a surface bond to H opened": {"r²SCAN+rVV10": -1.509, "rev-vdW-DF2": -1.622, "PBEsol": -1.668}}, "not_found": ["r²SCAN+rVV10 has no barrier for hopping in the easiest direction, as its search ended with no route whose site and highest saddle it had both matched to converged ones."], "agreement_between_methods": ["The adsorption energy spans 0.135 eV among these 4 methods, or 6% of their mean size.", "The adsorption energy in a structure with a surface bond to H opened spans 0.159 eV among these 3 methods, or 10% of their mean size.", "They agree on the sign of each energy that more than one of them gives."], "sites_and_saddles_in_r²SCAN+rVV10": {"lowest site": {"nearest_neighbours_A": "1 Si at 2.56, 1 Si at 2.57", "height_over_the_clean_slab's_outermost_atom_A": -0.17, "most_displaced_atom_of_the_slab_but_any_H_that_keeps_its_bond": "O, by 1.58 Å, with its neighbours 1 H at 0.96, 1 Si at 1.67 Å", "adatom's_Bader_charge_e": -0.14, "adatom's_Hirshfeld_moment_muB": 0.73, "cell's_moment_muB": 1.0, "highest_filled_and_lowest_empty_level_at_the_sampled_k_points_from_the_vacuum_eV": {"r²SCAN+rVV10": [-4.95, -4.07], "HSE06+D3(BJ)": [-5.21, -3.87]}, "atoms_around_the_adatom_A": "Sb 0.00 0.00 0.00; Si 1.28 -1.37 -1.75; Si -1.38 1.30 -1.73; H 2.19 -2.27 -0.98; O -2.35 2.39 -0.91; H -3.03 2.01 -0.34; H 1.01 3.54 0.27; Si 2.63 0.02 -3.08; Si 0.00 2.67 -3.07; Si -0.11 -2.71 -3.07; Si -2.73 -0.08 -3.08; H 3.88 1.48 -0.45"}, "structure with a surface bond to H opened": {"found": "Apart from the search, by a relaxation that began with the atom inside such a bond. Here one Si–H bond has gone from 1.49 to 3.11 Å, with that H 1.72 Å from the adatom. Any other method relaxed this structure.", "nearest_neighbours_A": "1 H at 1.72, 1 Si at 2.57", "height_over_the_clean_slab's_outermost_atom_A": 0.38, "most_displaced_atom_of_the_slab_but_any_H_that_keeps_its_bond": "H, by 1.98 Å, with its neighbours 1 Sb at 1.72 Å", "adatom's_Hirshfeld_moment_muB": 0.82, "atoms_around_the_adatom_A": "Sb 0.00 0.00 0.00; H 0.76 1.51 0.30; Si -0.56 0.73 -2.40; H 3.15 -1.97 -0.38; O 2.63 -2.62 -0.86; H -2.92 -2.35 -1.00; Si -1.49 -1.06 -3.62; O -2.82 2.83 -0.87; H 2.54 3.09 -1.00; Si -2.29 2.44 -2.40; H -2.26 3.43 -0.37; Si 1.23 1.66 -3.61"}}, "clean_surface": {"band_edges_on_a_Γ_centred_2x2_mesh_from_the_vacuum_eV": {"r²SCAN+rVV10": [-4.86, -3.55], "HSE06+D3(BJ)": [-5.15, -3.41]}, "the_same_at_the_k_points_of_the_adatom's_runs,_which_can_miss_the_edges": {"r²SCAN+rVV10": [-4.92, -3.38], "HSE06+D3(BJ)": [-5.21, -3.23]}}, "free_atom": {"moment_muB": {"r²SCAN+rVV10": 3.0, "rev-vdW-DF2": 3.0, "PBEsol": 3.0, "HSE06+D3(BJ)": 3.0}}, "notes_on_the_results": {"doubts": ["The search's lowest site opens no bond of the surface's caps. A separate start, with the atom inside one of the surface's bonds to H, ended with one Si–H bond open, 0.63 eV higher in r²SCAN+rVV10. That is only a local minimum, and other such structures, which can be far lower, weren't sought.", "The search in r²SCAN+rVV10 stopped at its limit of paths or time, with rival routes untraced, so a barrier may be too high."]}, "run_times": ["r²SCAN+rVV10 relaxation of a clean slab (84 atoms): 84 s on 16 vCPUs (AMD EPYC).", "search for sites and paths on the learned potential PET-MAD-S v1.6.0 (85 atoms): 6,775 s on 8 vCPUs (AMD EPYC).", "r²SCAN+rVV10 single points that steer the search in the DFT code, 35 runs (85 atoms): 49 to 346 s each on 16 vCPUs (AMD EPYC, AMD EPYC 9755, Intel Xeon, Intel Xeon 6975P-C).", "search for sites and paths on the learned potential PET-MAD-S v1.6.0, corrected to the DFT points so far, 17 runs (85 atoms): 2,137 to 10,615 s each on 16 vCPUs (AMD EPYC, Intel Xeon).", "r²SCAN+rVV10 points that settle a minimum, and its search for lower states, in the DFT code, 4 runs (85 atoms): 142 to 710 s each on 16 vCPUs (AMD EPYC, Intel Xeon).", "r²SCAN+rVV10 points that settle a saddle, and its search for lower states, in the DFT code, 7 runs (85 atoms): 330 to 1,421 s each on 16 vCPUs (AMD EPYC, Intel Xeon).", "search for sites between the caps, on the learned potential PET-MAD-S v1.6.0 (85 atoms): 213 s on 16 vCPUs (Intel Xeon).", "search for sites between the caps, on the learned potential PET-OMat-S v1.0.0 (85 atoms): 138 s on 16 vCPUs (Intel Xeon).", "r²SCAN+rVV10 single points that steer the search in the DFT code, 21 runs (85 atoms): 11 to 20 s each on one H100.", "r²SCAN+rVV10 points that settle a saddle, and its search for lower states, in the DFT code, 13 runs (85 atoms): 38 to 77 s each on one H100.", "r²SCAN+rVV10 points that settle a minimum, and its search for lower states, in the DFT code, 4 runs (85 atoms): 33 to 43 s each on one H100.", "r²SCAN+rVV10 single point of a clean slab, with the search for lower states, in the DFT code (84 atoms): 50 s on 16 vCPUs (AMD EPYC).", "r²SCAN+rVV10 states of a free atom in the DFT code (1 atoms): 58 s on 8 vCPUs (AMD EPYC).", "r²SCAN+rVV10 single point of a clean slab, for its band edges, in the DFT code (84 atoms): 11 s on one H200.", "rev-vdW-DF2 relaxation of a clean slab, 2 runs (84 atoms): 27 to 84 s each on 16 vCPUs (AMD EPYC).", "rev-vdW-DF2 points that settle a minimum, and its search for lower states, in the DFT code, 2 runs (85 atoms): 53 to 59 s each on one H100.", "PBEsol relaxation of a clean slab, 2 runs (84 atoms): 25 to 59 s each on 16 vCPUs (AMD EPYC, Intel Xeon).", "PBEsol points that settle a minimum, and its search for lower states, in the DFT code, 2 runs (85 atoms): 50 to 52 s each on one H100.", "rev-vdW-DF2 single point of a clean slab, with the search for lower states, in the DFT code (84 atoms): 55 s on 16 vCPUs (AMD EPYC).", "rev-vdW-DF2 states of a free atom in the DFT code (1 atoms): 109 s on 8 vCPUs (Intel Xeon).", "PBEsol single point of a clean slab, with the search for lower states, in the DFT code (84 atoms): 62 s on 16 vCPUs (AMD EPYC).", "PBEsol states of a free atom in the DFT code (1 atoms): 46 s on 8 vCPUs (Intel Xeon).", "HSE06+D3(BJ) single point of a clean slab, with the search for lower states, in the DFT code (84 atoms): 31 s on one H100.", "HSE06+D3(BJ) states of a free atom in the DFT code (1 atoms): 38 s on 8 vCPUs (Intel Xeon).", "HSE06+D3(BJ) single point of a clean slab, for its band edges, in the DFT code (84 atoms): 13 s on one H100.", "HSE06+D3(BJ) single points, with the search for lower states, in the DFT code (85 atoms): 23 s on one H100."]}